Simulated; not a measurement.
{"formula": "CrTeI", "space_group": "Pmmn", "property": "electric field gradients and quadrupole couplings", "method": {"name": "r²SCAN+rVV10", "program": "dft", "known_error": "In our tests on 74 crystals, none a known magnet or with a U, 83 quadrupole couplings lay typically 10% from the measured ones, but small ones can be far off, and in four salts with nearly degenerate d orbitals Fe's Mössbauer splittings were mostly 1.6 to 3 times too large."}, "notes": ["The gradients are for atoms at rest. Vzz is the tensor's principal value of largest size. A coupling is the size of eQVzz/h, for the isotope's tabulated quadrupole moment Q (Stone, IAEA, INDC(NDS)-0833, 2021).", "Spin–orbit coupling is left out, which can move the gradients at and beside Te and I. In our tests it moved some heavy elements' by next to nothing, and Bi's in Bi₂Se₃ by over half.", "The gradients are those of the magnetic state, whose order, uneven filling of the orbitals or slight distortion can give a site a gradient or an asymmetry that the structure's symmetry forbids. Where it makes a site's atoms differ, the largest is given. An NQR line leaves out the hyperfine field of that order, which would split it.", "The remaining notes are on the crystal's structure and ground state.", "Without a U, r²SCAN+rVV10 can turn an insulating oxide or halide with moments into a metal.", "r²SCAN+rVV10 can give a metal moments that are too large, or that the real one lacks, and can choose the wrong order.", "r²SCAN's large moments on Cr made several metals' volumes over 5% too large in our tests."], "caution": "Some of these results are doubtful; see the notes after them.", "values": {"sites": {"Cr": {"Vzz_1e21_V_per_m2": 2.66, "asymmetry": 0.42, "isotope": "53Cr", "quadrupole_coupling_size_MHz": 9.64, "highest_NQR_line_MHz": 4.96}, "Te": {"Vzz_1e21_V_per_m2": -8.99, "asymmetry": 0.62}, "I": {"Vzz_1e21_V_per_m2": -29.3, "asymmetry": 0.15, "Vzz_axis": "along b", "isotope": "127I", "quadrupole_coupling_size_MHz": 487, "highest_NQR_line_MHz": 146}}}, "structure": {"origin_choice": 2, "cell": {"a": 3.92, "b": 5.46, "c": 8.436}, "sites": [["Cr", "2a", 0.25, 0.25, 0.1378], ["Te", "2b", 0.25, 0.75, 0.0865], ["I", "2b", 0.25, 0.75, 0.6371]], "relaxed_in": "r²SCAN+rVV10", "starting_structure": "a calculated one, made by putting other elements into a structure from the Materials Project or the Crystallography Open Database and relaxing it with the learned potential PET-OMat"}, "ground_state": {"method": "r²SCAN+rVV10", "program": "dft", "energy_above_hull_meV_per_atom": 15, "magnetic_order": "ferromagnetic", "kind_of_order_is_decided_in_this_method": false}, "notes_on_the_results": {"notes": ["By Löwdin's projections, I's p orbital along the axis of Vzz holds 1.90 electrons, and the two across it 1.70 each on average. These counts move charge from anions to cations, so they compare only between sites with like neighbours, and to about 0.03 electron. In our tests an imbalance of under 0.2 electron followed the gradient poorly.", "At Cr and Te, a coarser mesh of k-points may change the gradient by up to a quarter, or by 0.04 × 10²¹ V/m² where it is small.", "The remaining notes are on the crystal's structure and ground state.", "The crystal lies 15 meV per atom above another structure of this formula, one from our own calculations in space group F-43m.", "The magnetic order is undecided, since the lowest states are too close to rank with confidence.", "Spin–orbit coupling takes the ground state's density of states at the Fermi level from 0.15 to 0.20 per eV per atom."]}, "run_times": {"this_property": ["r²SCAN+rVV10 single point with electric field gradients, 2 runs (6 atoms, spin-polarised): 72 s (1,080 k-points) and 1.8 min (2,100 k-points) on 16 vCPUs (Intel Xeon).", "r²SCAN+rVV10 single point (6 atoms, 504 k-points, spin-polarised): 33 s on 16 vCPUs (Intel Xeon).", "Together these used 56 vCPU-minutes."]}}